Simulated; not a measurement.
{"formula": "K2Ag2GeSe4", "space_group": "Fddd", "property": "band gap", "method": {"name": "HSE06, without phonons or spin–orbit coupling, but for the values that name the coupling", "program": "dft", "known_error": "In our tests on 80 compounds of Cu or Ag, HSE06 missed the measured gap by 0.35 eV on average, and was usually too narrow."}, "notes": ["HSE06's band edges were sought on its k-mesh, at points where the ground state's bands lie at or near their edges, and where its own levels pointed to a narrower gap. So a place that symmetry doesn't fix is usually taken from those bands, and is only rough.", "Coordinates of k are in the reciprocal axes of the conventional cell."], "values": {"band_gap_eV": 2.03, "gap_type": "indirect", "valence_top_at": "near k = (0.28, 1, 1)", "conduction_bottom_at": "Γ", "least_direct_gap_eV": 2.1, "least_direct_gap_at": "Γ", "band_gap_with_spin_orbit_eV": 2.03}, "measured": ["Measured on K2Ag2GeSe4 (orthorhombic): band gap 2.0 eV."], "structure": {"origin_choice": 2, "cell": {"a": 6.613, "b": 13.646, "c": 21.678}, "sites": [["K", "16g", 0.125, 0.125, 0.3111], ["Ag", "16g", 0.125, 0.125, 0.552], ["Ge", "8a", 0.125, 0.125, 0.125], ["Se", "32h", 0.07, 0.267, 0.4371]], "relaxed_in": "r²SCAN+rVV10", "starting_structure": "a calculated one from the Materials Project"}, "ground_state": {"method": "r²SCAN+rVV10", "program": "dft", "energy_above_hull_meV_per_atom": 0, "band_gap_eV": 1.49, "magnetic_order": "none"}, "notes_on_the_results": {"notes": ["Spin–orbit coupling doesn't change the gap in r²SCAN on this structure, and so is taken not to change HSE06's."]}, "run_times": {"this_property": ["HSE06 single point with band energies (18 atoms, 45 k-points, bands at 5 k-points): 56 s on 32 vCPUs (AMD EPYC).", "r²SCAN single point, 2 runs (18 atoms): 19 s (24 k-points) and 21 s (81 k-points) on 4 vCPUs (AMD EPYC).", "r²SCAN single point with band energies, 2 runs (18 atoms, 24 k-points): 15 s (bands at 32 k-points) and 16 s (bands at 46 k-points) on 16 vCPUs (AMD EPYC).", "r²SCAN single point with band energies (18 atoms, 24 k-points, bands at 15 k-points): 27 s on 4 vCPUs (AMD EPYC).", "r²SCAN+SOC single point with band energies (18 atoms, 24 k-points, with a search for the band edges over many further k-points): 41 s on 16 vCPUs (AMD EPYC).", "Together these used 54 vCPU-minutes.", "Of these, the runs added for a study of the band edges with spin–orbit coupling (methods run: r²SCAN, r²SCAN+SOC) used 24 vCPU-minutes.", "A calculation may also rest on runs that weren't added for it."]}}